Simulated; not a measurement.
{"formula": "Nb5WMo6", "space_group": "Immm", "property": "electric field gradients and quadrupole couplings", "method": {"name": "r²SCAN", "program": "dft", "known_error": "In our tests on 74 crystals, 83 quadrupole couplings of various elements lay typically 10% from the measured ones, and within 25% four times in five, though small ones can be far off."}, "notes": ["Spin–orbit coupling is left out, which can move the gradients at and beside W. In our tests it moved some heavy elements' by next to nothing, and Bi's in Bi₂Se₃ by over half."], "caution": "Some of these results are doubtful; see the notes after them.", "values": {"sites": null}, "structure": {"cell": {"a": 4.539, "b": 6.412, "c": 13.617}, "sites": [["Nb", "2a", 0, 0, 0], ["Nb", "4i", 0, 0, 0.3343], ["Nb", "4j", 0.5, 0, 0.1668], ["W", "2d", 0.5, 0, 0.5], ["Mo", "4h", 0, 0.2471, 0.5], ["Mo", "8l", 0, 0.2515, 0.1653]], "relaxed_in": "r²SCAN", "starting_structure": "a calculated one from the Alexandria database"}, "ground_state": {"method": "r²SCAN", "program": "dft", "energy_above_hull_meV_per_atom": 3, "magnetic_order": "none"}, "notes_on_the_results": {"notes": ["The gradients are for atoms at rest. Vzz is the tensor's principal value of largest size, in 10²¹ V/m², and η its asymmetry. C_Q is the size of eQVzz/h, for ⁹³Nb, which has spin 9/2 and Q = −320 mb (Stone, IAEA, INDC(NDS)-0833, 2021). A site's number counts its element's sites in the structure's order. None is given as a value, since a gradient at Nb didn't settle.", "The gradient at Nb1 didn't settle, since its Vzz of about −0.34 changes by 0.30 on a coarser mesh of k-points.", "The gradient at Nb2 didn't settle, since its Vzz of about +0.15 changes by 0.08 on a coarser mesh of k-points.", "At Nb3, Vzz = +0.31 along b and η = 0.56, so ⁹³Nb has C_Q = 2.38 MHz and its highest NQR line at 0.386 MHz. A coarser mesh of k-points changes it by 22%.", "By Löwdin's projections, Nb3's d orbitals hold 4.27 electrons, and dxy + dx²−y² − (dxz + dyz)/2 − dz² is 0.00, with z along the axis of Vzz. These counts move charge from anions to cations, so they compare only between sites with like neighbours, and to about 0.03 electron. A positive imbalance makes Vzz more positive, but uneven p orbitals, which aren't counted, often outweigh it.", "Vzz at other sites: W −1.38, Mo1 −1.93, Mo2 −1.74. Vzz at W is unsure, since it changes much with the k-points.", "At another element's site that isn't called unsure, a coarser mesh of k-points may change the gradient by up to a quarter, or by 0.04 × 10²¹ V/m² where it is small."]}, "run_times": {"this_property": ["r²SCAN single point with electric field gradients, 2 runs (12 atoms): 10 s (960 k-points) and 12 s (480 k-points) on 16 vCPUs (AMD EPYC).", "r²SCAN single point (12 atoms, 480 k-points): 16 s on 16 vCPUs (AMD EPYC).", "Together these used 10 vCPU-minutes."]}}